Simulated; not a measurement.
{"formula": "Y4Ni3Pt", "space_group": "Pm", "property": "surface energy and work function", "of": {"face": "(0 0 1)", "terminations": ["Y, with Ni at 1.01 Å and Pt at 1.60 Å beneath it as cut", "Y, with Ni at 1.04 Å, Ni at 1.53 Å, Y at 2.54 Å, Y at 3.56 Å and Pt at 4.59 Å beneath it as cut"]}, "method": {"name": "r²SCAN on a slab", "program": "dft", "known_error": "In our r²SCAN tests, work functions were 0.2 eV too low on average and up to 0.7 (37 faces of 16 crystals), and five elements' mean surface energies within 21% of measurement; compounds' are untested."}, "notes": ["The slab has no spin, so any moment that Ni would take up at the face is left out.", "The surface stress is rough: in our test on one face of a metal, it went from 0.8 to 1.9 N/m with the mesh and the thickness.", "The cut breaks 21.7 Y–Ni (2.87 to 2.92 Å), 17.4 Y–Y (3.57 to 3.62 Å) and 4.3 Y–Pt (2.98 Å) bonds per nm², for the two new faces together.", "The slab's two sides differ, so its energy and stress are their means, and any pair of numbers is in the order of the terminations.", "The slab is bare and stoichiometric. A learned potential (PET-OMat) chose its cut and starting positions, from which r²SCAN relaxed it, with its middle held. A reconstruction may have been missed, and no other thickness was tried.", "The values leave out spin–orbit coupling."], "values": {"mean_surface_energy_J_per_m2": 1.44, "work_function_eV": [2.55, 2.53], "mean_tensile_surface_stress_averaged_over_directions_N_per_m": 1.7, "outer_atoms_move_out_from_slab_middle_A": [{"Y": -0.16}, {"Y": -0.17}]}, "structure": {"cell": {"a": 5.499, "b": 4.189, "c": 7.177, "beta": 89.97}, "sites": [["Y", "1a", 0, 0, 0], ["Y", "1a", 0.2354, 0, 0.5078], ["Y", "1b", 0.4976, 0.5, 0.1418], ["Y", "1b", 0.7301, 0.5, 0.6455], ["Ni", "1a", 0.4849, 0, 0.8588], ["Ni", "1a", 0.7277, 0, 0.3664], ["Ni", "1b", 0.25, 0.5, 0.7906], ["Pt", "1b", -0.002, 0.5, 0.2848]], "relaxed_in": "r²SCAN", "starting_structure": "a calculated one from the Open Quantum Materials Database", "slab": {"atoms": 16, "thickness_A": 14.4, "surface_cell": {"a": 4.19, "b": 5.5, "gamma": 90.0}}}, "ground_state": {"method": "r²SCAN", "program": "dft", "energy_above_hull_meV_per_atom": 1, "magnetic_order": "none"}, "notes_on_the_results": {"notes": ["Another cut of this face gives 1.44 J/m², as the mean of its two sides."]}, "run_times": {"this_property": ["The learned potential PET-OMat, first guess at the structure, which DFT may not use (8 atoms): 8 s on 4 vCPUs (AMD EPYC).", "The learned potential PET-OMat, screening and relaxations of candidate slabs, 3 runs (at most 112 atoms): from 47 s (1 face) to 5.1 min (15 faces) on 16 vCPUs (AMD EPYC), summing to 6.7 min.", "r²SCAN relaxation in a fixed cell, 6 runs (cell with vacuum): from 35 s (16 atoms, 63 k-points, 5 steps) to 5.4 min (48 atoms, 27 k-points, 5 steps) on 16 vCPUs (Intel Xeon), summing to 13 min.", "r²SCAN single point, 11 runs: from 22 s (8 atoms, 1,248 k-points) to 2.6 min (48 atoms, 52 k-points, cell with vacuum) on 16 vCPUs, summing to 14 min.", "Together these used 9.1 vCPU-hours.", "These runs were for 6 cuts of its faces together."]}}